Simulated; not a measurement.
{"formula": "Pd2PTe2", "space_group": "P6_3/mmc", "property": "optical response and colour of a metal", "method": {"name": "r²SCAN+rVV10", "program": "dft", "known_error": "In our tests on 21 metals, its reflectance near 633 nm missed the measured one by 4 percentage points in the median, but by 19 to 28 in copper, TiN and AuAl₂, and in an earlier test by 38 in VN."}, "notes": ["The spectrum is that of independent particles, without local fields or spin–orbit coupling. The free electrons' damping isn't calculated, but taken as 0.1 eV. The transitions between bands are smeared by 0.1 eV, and their lifetimes, which would smooth peaks and dips, are left out.", "A reflectance is a flat surface's at normal incidence, and the colour is that of its mirror reflection in daylight. They and ε are means over polarisations. The film is free-standing and has that mean ε, and the sunlight is AM1.5G. The sphere is far smaller than the wavelength, and a value for a range is a mean over photon energy.", "Local fields would change ε most for light polarised perpendicular to its layers.", "The lowest plasmon is taken as the first energy at which ε₁ rises through zero with an ε₂ under 2, or under 5 if that zero is sharp. The strongest peak of energy loss can lie far higher. Over 8 eV ε₁ often grazes zero, so the plasmon can be many eV wide, and another zero could have counted. Its energy hasn't been tested against measurement."], "structure": {"cell": {"a": 3.877, "c": 15.957}, "sites": [["P", "2c", "1/3", "2/3", 0.25], ["Pd", "4e", 0, 0, 0.167], ["Te", "4f", "1/3", "2/3", 0.5775]], "relaxed_in": "r²SCAN+rVV10", "starting_structure": "a guess, made by putting other elements into a known structure and scaling its cell"}, "values": {"unscreened_plasma_energy_of_free_electrons_eV": 5.02, "least_unscreened_plasma_energy_over_polarisations_eV": 4.88, "polarisation_of_plasmon_and_onset": "none, as they are those of the mean ε", "lowest_plasmon_eV": 18.55, "interband_onset_eV": null, "reflectance_percent": {"450 nm": 62, "550 nm": 70, "633 nm": 66, "650 nm": 66}, "permittivity_at_633_nm": {"ε1": -11, "ε2": 20}, "interband_ε2": {"0.5 eV": 133, "0.75 eV": 91, "1 eV": 52, "1.25 eV": 32, "1.5 eV": 20, "2 eV": 20, "3 eV": 9.5, "5 eV": 5.0}, "plasmonic_quality_−ε1/ε2_at_633_nm": 0.56, "colour_CIELAB": {"L*": 86, "a*": -3, "b*": 5, "C*": 6}, "sunlight_absorbed_by_an_opaque_piece_percent": 26, "daylight_through_a_10_nm_film_percent": 23, "width_of_hyperbolic_range_eV": 0.0, "absorption_of_a_small_sphere_in_water_um2_per_um3": {"400 to 700 nm": 18, "700 to 1350 nm": 3.2}, "mean_interband_ε2_from_800_to_2500_nm": 61}, "ground_state": {"method": "r²SCAN+rVV10", "program": "dft", "energy_above_hull_meV_per_atom": 165, "magnetic_order": "none"}, "notes_on_the_results": {"notes": ["The free electrons' plasma energy is 5.02 eV (4.9 across c and 5.3 along c). The mean ε₁ first rises through zero at 5.99 eV, but with an ε₂ of 3.9 that is too damped to count as a plasmon. With such a loss a zero counts only if its width is under a fifth of its energy, and this one's width is 2.82 eV. The lowest zero that is sharp, or has little loss, is the plasmon at 18.55 eV.", "Up to 8 eV, the mean ε₂ of the transitions between bands has a local peak of 5.0 at 7.0 eV. It is already over 1 at 0.3 eV, the lowest energy that is looked at, so no onset is given. A clear window, in which it stays under 1 just above the plasmon, is looked for only where the plasmon lies under 5 eV.", "At 633 nm, depending on the polarisation, it reflects 67% across c and 64% along c, a contrast of 3 points.", "Between 0.5 and 5 eV, a small sphere of it in water absorbs with its most prominent peak at 4.64 eV, where its cross-section for each volume is 94 μm² per μm³ and ε is −1.5 + 4.1i for the polarisation that absorbs most. The sphere's plasmon needs ε₁ near −3.5 and a small ε₂.", "From 5.76 eV to 6.60 eV, ε₁ is negative for one polarisation and positive for another, and that is the widest of several such stretches. But to count as hyperbolic it has to be larger in size than ε₂ in both, and no such range is 0.05 eV wide. Within that stretch it comes nearest at 6.12 eV, where ε is 0.75 + 4.4i across c and −0.54 + 3.2i along c."]}, "run_times": {"this_property": ["r²SCAN+rVV10 single point with independent-particle optics (10 atoms, 363 k-points, 155 bands, k·p interpolation between the k-points): 1.8 min on 4 vCPUs (AMD EPYC)."]}}